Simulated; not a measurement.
{"formula": "In3AlAs4", "space_group": "P-43m", "property": "a dopant's or impurity's charge states, levels and formation energy", "of": {"defect": "interstitial Ar"}, "series": ["Guests between the atoms in In3AlAs4 (P-43m)", "Ar between the atoms in different crystals"], "results": {"r²SCAN+rVV10": {"method": {"name": "r²SCAN+rVV10 supercell at one k-point, searched from several starting structures in PBEsol, corrected for its size, and set against HSE06's band edges, with the energies of the states that are stable or nearly so from a larger supercell of 96 atoms at four k-points", "program": "VASP 6.6.1 for the supercells and the alignment of the band edges, and our DFT code for the host's permittivities, gap in HSE06 and competing phases, with our own scripts for the search, the relaxations and the size correction", "known_error": "As it's run here, against 10 measured levels of interstitials (all in Si or Ge), this method was 0.08 eV off on average, or 7% of the gap (18% at worst), where guessing mid-gap is 27% off. Any that it didn't find in the gap (2) count as at its edge. That passed our mark. The tests of the method as it's run here weren't blind: the calculation, and our rules for which values count, were refined after results on those cases had been seen, though nothing was fitted to them. Formation energies were checked only for 8 interstitial 3d metals in Si, and were 0.43 eV (16%) from measured ones on average, and mostly too low.", "formation_energies": "They are VASP's, all lowered by 0.04 eV, which is our DFT code's difference from it on single points at a charge of 0, each with its own elements. That is because VASP's PAW files here are lighter."}, "values": {"host_band_gap_in_HSE06_eV": 1.04, "stable_charges": [2, 0], "transition_levels": [{"charges": "+2/0", "above_valence_band_eV": 0.19, "below_conduction_band_eV": 0.85}], "formation_energy_with_fermi_level_at_valence_band_top_eV": {"+3": 3.84, "+2": 2.9, "+1": 3.5, "0": 3.28}, "formation_energy_with_fermi_level_in_mid_gap_eV": 3.28, "growth_for_these_energies": {"favours_the_defect": "most", "chemical_potentials_from_elements_at_0_K_eV": {"Ar": 0.0}, "in_equilibrium_with": ["elemental Ar"]}, "capture_of_a_carrier": {"check_of_the_relaxation_energy": {"method": "r²SCAN+rVV10 in VASP, on its own structures, corrected for each cell's size", "in_the_first_supercell_at_one_k_point_eV": 0.7, "in_96_atoms_with_four_k_points_eV": 0.82}, "charge_before": 1, "captures": "hole", "zero_phonon_line_eV": 0.59, "relaxation_energy_eV": 0.7, "mean_phonon_energy_meV": null, "huang_rhys_factor": null, "classical_barrier_to_nonradiative_capture_eV": 0.0, "emission_peak_if_radiative_eV": null, "emission_width_at_300_K_eV": null}}, "bader_charges": {"method": "Bader's partition of r²SCAN+rVV10's density in our DFT code, on VASP's structures and spins, in units of e. They are usually much smaller than formal charges.", "by_the_cell's_charge": {"+2": {"guest": -0.08, "nearest_neighbours": [{"element": "In", "count": 3, "mean_charge": 0.87, "in_the_perfect_crystal": 0.84}, {"element": "As", "count": 2, "mean_charge": -0.95, "in_the_perfect_crystal": -1.15}]}, "0": {"guest": -0.17, "nearest_neighbours": [{"element": "In", "count": 6, "mean_charge": 0.84, "in_the_perfect_crystal": 0.84}, {"element": "As", "count": 4, "mean_charge": -1.13, "in_the_perfect_crystal": -1.15}]}}}, "second_code": {"method": "Our DFT code repeated the stable states in r²SCAN+rVV10 as single points on VASP's structures and spins, with its own PAW files and its own energies of the elements. It then searched each for a lower electronic state, with the spin free and the atoms held. The structures, the band edges, any change in a larger supercell and any hydrogen-like estimate are taken from the first calculation, so those aren't checked.", "levels_above_valence_band": {"(+2/0)": {"VASP_eV": 0.19, "dft_eV": 0.2, "difference_as_percent_of_the_gap": 1.2}}, "formation_energy_from_the_elements_in_mid_gap": {"VASP_eV": 3.32, "dft_eV": 3.28, "difference_as_percent": -1.2}, "search_by_charge": {"+2": "It found no state more than 0.05 eV lower.", "0": "It found no state more than 0.05 eV lower."}}, "g0w0": {"method": "Our DFT code ran G₀W₀ from r²SCAN, without spin–orbit coupling, on the host's own cell, with a k-mesh of 3×3×3, and on the defect's closed shells, with the supercell's 48 sites and one k-point. A closed shell's quasiparticle gives the level with the atoms held, and our own code corrects that for the cell's size, taking its charge as a point. VASP's energy of the relaxation that follows is added where an electron leaves, and subtracted where one arrives. A level that takes several electrons at once is the mean of its steps. These levels weren't converged in the cell's size or checked against measurements, and a d or f level can depend strongly on the functional from which G₀W₀ starts.", "host's_gap_eV": 1.07, "levels": {"(+2/0)": {"r²SCAN+rVV10's_level_as_percent_of_HSE06's_gap": 18, "G₀W₀'s_level_above_its_valence_band_eV": 0.19, "as_percent_of_its_gap": 18, "steps": [{"from_charge": 2, "to_charge": 1, "G₀W₀'s_level_with_the_atoms_held_eV": 1.16, "r²SCAN+rVV10's_relaxation_energy_eV": 0.64, "change_in_a_larger_supercell_eV": 0.18}, {"from_charge": 0, "to_charge": 1, "G₀W₀'s_level_with_the_atoms_held_eV": -0.5, "r²SCAN+rVV10's_relaxation_energy_eV": 0.17, "change_in_a_larger_supercell_eV": 0.01}]}}}}, "HSE06": {"method": {"name": "HSE06 supercell at one k-point, with the atoms relaxed from where r²SCAN+rVV10 left them after a search in PBEsol, and corrected for its size, with r²SCAN+rVV10's changes of energy in a larger supercell of 96 atoms at four k-points", "program": "Our DFT code, after the semilocal runs in VASP 6.6.1, with our own scripts for the search, the relaxations and the size correction", "known_error": "As it's run here, against 9 measured levels of interstitials (all in Si or Ge), this method was 0.13 eV off on average, or 12% of the gap (28% at worst), where guessing mid-gap is 26% off. Any that it didn't find in the gap (2) count as at its edge. That missed our pass mark, since it lacked over a fifth of the levels. It gave no value for 1 more. The tests of the method as it's run here weren't blind: the calculation, and our rules for which values count, were refined after results on those cases had been seen, though nothing was fitted to them."}, "values": {"host_band_gap_eV": 1.04, "stable_charges": [2, 0], "transition_levels": [{"charges": "+2/0", "above_valence_band_eV": 0.23, "below_conduction_band_eV": 0.81}]}}, "DD-RSH-CAM": {"method": {"name": "DD-RSH-CAM supercell at one k-point, with the atoms relaxed from where r²SCAN+rVV10 left them after a search in PBEsol, and corrected for its size, with r²SCAN+rVV10's changes of energy in a larger supercell of 96 atoms at four k-points", "program": "Our DFT code, after the semilocal runs in VASP 6.6.1, with our own scripts for the search, the relaxations and the size correction", "known_error": "As it's run here, against 9 measured levels of interstitials (all in Si or Ge), this method was 0.23 eV off on average, or 20% of the gap (54% at worst), and mostly too high, where guessing mid-gap is 26% off. Any that it didn't find in the gap (2) count as at its edge. That missed our pass mark, since it lacked over a fifth of the levels. It gave no value for 1 more. The tests of the method as it's run here weren't blind: the calculation, and our rules for which values count, were refined after results on those cases had been seen, though nothing was fitted to them."}, "values": {"host_band_gap_eV": 1.15, "stable_charges": [2, 0], "transition_levels": [{"charges": "+2/0", "above_valence_band_eV": 0.24, "below_conduction_band_eV": 0.91}]}}}, "agreement": "The functionals r²SCAN+rVV10, HSE06 and DD-RSH-CAM agree that this defect can turn positive (a donor level), and that it is stable at a charge of +2 and 0. A level counts here however deep it is, and needn't dope the crystal. The one level that can be compared is (+2/0): r²SCAN+rVV10, HSE06 and DD-RSH-CAM put it 18%, 22% and 21% of the way up their gaps, and differ by 4% of the gap. These results aren't independent: the hybrids start from r²SCAN+rVV10's structures and spins, or from each other's, and try no other charge, and r²SCAN+rVV10 takes HSE06's band edges.", "formation_energy_from_the_elements_in_mid_gap": {"about": "The guest comes from its element at 0 K, and any atom that it replaces returns to its own, so no compound limits their chemical potentials. The Fermi level is in the middle of HSE06's gap, and each method has its own lowest charge there. The elements have r²SCAN's structures and magnetic orders in each method, but for weak moments and moves worth under 0.05 eV, and any change that r²SCAN found in a larger supercell is added in each. Unless it's noted otherwise, the r²SCAN and rev-vdW-DF2 values are VASP's, shifted by our DFT code's difference from it on single points in r²SCAN. The HSE06 value comes from the same code and supercells as its levels, with no dispersion forces. The rev-vdW-DF2 value comes from single points in VASP on r²SCAN's structures and spins, at each charge within 0.5 eV of the lowest in r²SCAN. HSE06's and rev-vdW-DF2's formation energies haven't been checked against measurements.", "r²SCAN+rVV10": {"program": "VASP, shifted towards our DFT code", "charge": 0, "energy_eV": 3.28}, "HSE06": {"program": "our DFT code", "charge": 0, "energy_eV": 3.66, "by_charge_with_fermi_level_at_valence_band_top_eV": {"+2": 3.2, "0": 3.66}}, "rev-vdW-DF2": {"program": "VASP, shifted towards our DFT code", "charge": 0, "energy_eV": 3.15}, "agreement": {"on_the_sign": "they agree", "spread_eV": 0.51, "spread_as_percent_of_the_mean_size": 15}}, "explaining_quantities": {"about": "These are for the first supercell, and the charges that came out stable, except those whose energy is only an estimate. Each functional relaxes from the last one's structure, and stops once it's predicted to gain under 8 meV more (16 in r²SCAN, after its first step), so distances may be a few hundredths of an Å off its own minimum, or still the last one's. One k-point can split bonds that should be equal, by as much as 6% for a soft centre in a narrow gap, and so a splitting of that size doesn't show a real distortion. A guest's move off its site may be false too. Orbitals are Kohn–Sham ones at the supercell's one k-point, which misses the band edges, and count from that functional's own valence-band top with no correction for the cell's charge, so they aren't transition levels. The nearest atoms needn't all be bonded.", "host_band_edges_on_r²SCAN+rVV10's_structure_with_the_mean_potentials_aligned": {"r²SCAN+rVV10": {"valence_band_top_eV": 0.0, "conduction_band_bottom_eV": 0.74}, "HSE06": {"valence_band_top_eV": -0.17, "conduction_band_bottom_eV": 0.87}}, "host_static_permittivity_in_r²SCAN_principal_values": [13.6, 13.6, 13.6], "r²SCAN+rVV10": {"moments_and_shares": "within VASP's atomic spheres", "by_charge": {"+2": {"nearest_atoms_Å": {"In": [2.81, 3.12, 3.17], "As": [2.89, 3.16, 3.45, 3.48]}, "largest_move_of_a_host_atom_Å": 1.36, "the_cell's_moment_μB": 0, "highest_filled_orbital": {"eV": -0.41, "percent_on_the_guest": 1}, "lowest_empty_orbital": {"eV": 1.12, "percent_on_the_guest": 4}}, "0": {"no_atom_moved_in_this_functional": true, "nearest_atoms_Å": {"As": [2.85, 2.86, 2.86, 2.86], "In": [3.03, 3.03, 3.04, 3.04, 3.05, 3.06]}, "largest_move_of_a_host_atom_Å": 0.17, "the_cell's_moment_μB": 0, "highest_filled_orbital": {"eV": -0.45, "percent_on_the_guest": 3}, "lowest_empty_orbital": {"eV": 2.0, "percent_on_the_guest": 0}}}}, "HSE06": {"moments_and_shares": "Hirshfeld's and Voronoi's, in our DFT code", "by_charge": {"+2": {"nearest_atoms_Å": {"In": [2.82, 3.12, 3.16], "As": [2.89, 3.14, 3.43, 3.47]}, "largest_move_of_a_host_atom_Å": 1.36, "the_cell's_moment_μB": 0, "highest_filled_orbital": {"eV": -0.45, "percent_on_the_guest": 1}, "lowest_empty_orbital": {"eV": 1.51, "percent_on_the_guest": 4}}, "0": {"nearest_atoms_Å": {"As": [2.85, 2.85, 2.86, 2.86], "In": [3.04, 3.05, 3.05, 3.05, 3.06, 3.07]}, "largest_move_of_a_host_atom_Å": 0.17, "the_cell's_moment_μB": 0, "highest_filled_orbital": {"eV": -0.5, "percent_on_the_guest": 2}, "lowest_empty_orbital": {"eV": 2.37, "percent_on_the_guest": 2}}}}, "DD-RSH-CAM": {"moments_and_shares": "Hirshfeld's and Voronoi's, in our DFT code", "by_charge": {"+2": {"nearest_atoms_Å": {"In": [2.81, 3.11, 3.16], "As": [2.89, 3.14, 3.43, 3.47]}, "largest_move_of_a_host_atom_Å": 1.36, "the_cell's_moment_μB": 0, "highest_filled_orbital": {"eV": -0.43, "percent_on_the_guest": 1}, "lowest_empty_orbital": {"eV": 1.57, "percent_on_the_guest": 4}}, "0": {"no_atom_moved_in_this_functional": true, "nearest_atoms_Å": {"As": [2.85, 2.86, 2.86, 2.86], "In": [3.03, 3.03, 3.04, 3.04, 3.05, 3.06]}, "largest_move_of_a_host_atom_Å": 0.17, "the_cell's_moment_μB": 0, "highest_filled_orbital": {"eV": -0.49, "percent_on_the_guest": 2}, "lowest_empty_orbital": {"eV": 2.4, "percent_on_the_guest": 2}}}}}, "structure": {"host": {"relaxed_in": "r²SCAN+rVV10", "relaxed_by": "our DFT code", "cell": {"a": 5.973}, "sites": [["In", "3c", 0, 0.5, 0.5], ["Al", "1a", 0, 0, 0], ["As", "4e", 0.2392, 0.2392, 0.2392]], "starting_structure": "an ordered model of a disordered alloy, made by putting other elements into a structure from the Materials Project or the Crystallography Open Database and relaxing it with the learned potential PET-OMat"}, "defect_in_r²SCAN+rVV10": {"supercell_vectors_Å": [[-5.973, -5.973, 5.973], [-5.973, 5.973, 5.973], [-5.973, 0.0, -11.945]], "the_16_nearest_atoms_from_the_guest_by_charge_Å": {"+2": [["In", 1.02, -2.4, 1.05], ["As", -2.07, -0.09, -2.01], ["In", 0.28, 1.28, -2.83], ["As", 2.18, -0.41, 2.25], ["In", -2.9, 1.24, 0.34], ["As", 1.9, 2.64, -1.15], ["As", -1.23, 2.59, 1.96], ["In", 3.39, 1.12, 0.42], ["In", 0.34, 1.08, 3.44], ["As", -1.16, -3.34, 2.05], ["As", 1.99, -3.39, -1.12], ["In", 0.42, 4.04, 0.51], ["Al", -2.6, -2.35, -2.51], ["As", 1.96, -0.44, -3.84], ["As", -3.93, -0.47, 2.03], ["Al", 3.42, -1.91, -2.49]], "0": [["As", 1.64, 1.66, -1.64], ["As", -1.66, -1.64, -1.64], ["As", 1.64, -1.64, 1.67], ["As", -1.64, 1.67, 1.65], ["In", 3.03, 0.03, 0.03], ["In", -0.01, -3.03, 0.01], ["In", -0.03, 0.03, -3.04], ["In", -3.04, 0.04, -0.02], ["In", 0.02, 0.03, 3.05], ["In", 0.01, 3.06, 0.0], ["As", 1.54, -1.53, -4.41], ["As", 4.42, -1.54, -1.51], ["As", -1.55, -1.53, 4.43], ["As", -4.43, -1.53, 1.53], ["As", 1.55, -4.43, -1.54], ["As", -1.56, -4.43, 1.56]]}}}, "notes": {"on all the methods": ["Where this defect is positive, the Ar atom itself probably stays neutral, and the carriers lie mostly on the host's atoms, so those levels aren't Ar's own. It wasn't tested whether the same distortion would hold them without the Ar, and no barrier to it was calculated.", "Charges from +4 to −2 were calculated, in a supercell of 48 atoms whose images lie 10.3 Å apart. There, at one mean-value k-point, away from Γ, VASP relaxed 114 defect structures with PBEsol, and then, with r²SCAN+rVV10, the best at each charge that the defect held. A relaxation stops, often at its first step in the second functional, once it is predicted to gain under 4 meV more in the first or 8 meV in the second (16 after its first step), and that gain is counted. One that runs out of steps may have up to 50 meV left. The size correction (after Kumagai and Oba) uses a static permittivity of 13.6. Of the structures in PBEsol, 72 began from random places, at charges of +2, +1 and 0, and 15 of these came to no usable end. An earlier best structure at each such charge was also relaxed further in PBEsol, towards a tolerance of 0.2 meV. Where PBEsol left other forms near the best there, the lowest few were relaxed in r²SCAN+rVV10 too. Last, seven in PBEsol began from the best structure of a nearby charge. That stage found no clearly lower state that is counted. Since the first supercell's size can decide between close structures, one more of them, at a charge of +2, was relaxed in r²SCAN+rVV10 in a larger one too. For the charge +2 such a structure lies 0.15 eV (14% of HSE06's gap) below the earlier choice there, and 0.05 eV below it in the first supercell. It takes that one's place in both cells. A structure that was replaced didn't go on to the hybrids, in which it could be the lower.", "That near the valence-band top, and at so high a charge, (+2/0) may not lie in the gap at all, given the error of the correction for the cell's size.", "Only its likeliest places and some random ones were calculated, so a lower one may have been missed.", "A guest that takes a host atom's site, and leaves that atom between the others, can count as this defect too, but the search often misses such forms. The values aren't compared with those of the two as separate defects, which may cost less.", "Only the nearest neighbours are listed, so longer bonds may be left out.", "Every value leaves out spin–orbit coupling, which in r²SCAN+rVV10 narrows the host's gap by 0.10 eV (14%).", "The host was relaxed with its symmetry kept. On a coarser k-mesh that both codes took, VASP's gap with the supercell's PAW files differs from our DFT code's in HSE06 by −0.013 eV (−1.3%), and in DD-RSH-CAM by −0.074 eV (−6.4%). The conduction-band bottom is set by our DFT code's gap, so depths below it from VASP's cells would change by as much against VASP's own.", "DD-RSH-CAM's share of exact exchange comes from the electronic permittivity in r²SCAN, and wasn't made self-consistent. Fitted to the screening in the random-phase approximation on r²SCAN's bands, its inverse range is 1.17 Å⁻¹.", "The search can still miss a lower structure. In 91 settled defects of a random sample, twelve further random starting structures at each charge that they held lowered the least energy at some Fermi level by over 0.1 eV in 11, in r²SCAN's first supercell. The median of those falls was 0.4 eV (17% of the gap), and the largest 1.9 eV. Counting unstable charges too, 27 of 424 states fell by over 0.1 eV. This record's search had one more round than was tested there, and how often that still misses a structure wasn't measured.", "To scale any error here, 0.1 eV is 9.6% of this crystal's gap in HSE06. The tests and other runs of ours that the methods' notes cite mostly used earlier builds of the programs."], "on r²SCAN+rVV10": ["Aligned by the mean electrostatic potential, HSE06's valence-band top lies 0.17 eV below r²SCAN+rVV10's, and its conduction-band bottom 0.13 eV above r²SCAN+rVV10's, whose gap is 0.74 eV with the supercell's settings. Unless it is said below, a deep level stays put while those edges move, so its depth changes by that edge's shift.", "With r²SCAN+rVV10, VASP also relaxed the states that are stable or nearly so in a larger supercell, of 96 atoms whose images lie 14.6 Å apart, and corrected them likewise. That changed their energies by −0.23 eV at +2, −0.05 eV at +1 and −0.04 eV at 0. In that cell they and the perfect crystal were last relaxed with four k-points in place of one, which by itself changed their energies by up to 0.10 eV. The results include those changes, while the structures and the relaxation that follows a capture are the first cell's. Any other charge takes the change of the nearest one that was repeated, or of that one's earlier structure where the larger cell chose another. Counting from the valence-band top, and with the structures that the larger cell chose, the first cell alone gave (+2/0) at 0.09 eV.", "The level (+2/0) takes more than one electron at once (negative U), and there the charge +1 lies 0.41 eV higher.", "At a charge of 0, it has 4 As at 2.86 Å and 6 In at 3.03 to 3.06 Å. At a charge of +2, it has 3 In at 2.81 to 3.17 Å and 2 As at 2.89 to 3.16 Å, and one As atom has moved 1.4 Å away from it, and two As have formed a bond of 2.53 Å.", "At a charge of +1 the defect can capture a hole from the valence-band top, which frees 0.59 eV. The atoms then move, by 7.9 amu^½ Å in mass-weighted distance, and give 0.70 eV to phonons, which is more than that, so it gives off no light. Of that relaxation, 0.07 eV is the correction for the cell's size, mostly for the ions' polarisation beyond it. The motion and its forces are only those within the cell. The two states' parabolas cross 0.00 eV up, which is the classical barrier to capture without light. Any error in HSE06's gap passes into these energies. This capture is at the level (+2/+1), 0.59 eV above the valence-band top and 0.44 eV below the conduction-band bottom. That isn't among the levels above, since the state at a charge of +1 misses being stable by 0.41 eV where it comes nearest. In that state, with one unpaired electron and 65% of the atoms' spin on one As, it has 5 In at 2.78 to 3.38 Å and 4 As at 2.85 to 3.37 Å, and one In atom has moved 1.1 Å away from it. With the atoms held, the captured hole's level lies near its band as the supercell's own run has that, which needn't be at the edge from which these energies count. So it may be mixed with that band's states, which would weaken the forces, and the phonons' energy, the Huang–Rhys factor and any emission's width aren't settled. In our tests of an earlier version of this method in GaN, emission peaks were 0.15 to 0.9 eV too low, or 4 to 26% of its gap.", "With the Fermi level at the valence-band top, the formation energy is 4.37 eV at a charge of +4. By these runs that charge is never stable, and in a larger cell the defect may not keep it.", "At a charge of +3, where it isn't stable, the last carriers may be the band's own, which only so small a cell holds near the defect.", "The chemical potentials rest on energies at 0 K in r²SCAN+rVV10, by our DFT code, of the elements, the host and any competing phases, each relaxed within its symmetry and searched for lower magnetic states in small cells. Those phases were picked from lists of known and predicted crystals by earlier calculations and learned potentials' estimates, so one may have been missed. Unmeasured cells that seem to be only the host with a little of the guest weren't counted."], "on HSE06": ["Our DFT code then relaxed the perfect cell and five of the defect's structures in HSE06, on the same lattice but without dispersion forces. The perfect cell's atoms hardly moved. The valence-band top and the gap of 1.04 eV are HSE06's by our DFT code for the crystal's own cell, whose atoms were relaxed likewise, but on a k-mesh and with its symmetry kept. That hardly changed the gap.", "At each structure's end our DFT code searched for a lower electronic state, with the net spin free. The atoms were held in that search, so it can miss a state that is lower only once they have moved. For the states that count it found none more than 0.03 eV lower.", "With r²SCAN+rVV10, VASP also relaxed the states that are stable or nearly so in a larger supercell, of 96 atoms whose images lie 14.6 Å apart, and corrected them likewise. That changed their energies by −0.23 eV at +2, −0.05 eV at +1 and −0.04 eV at 0. In that cell they and the perfect crystal were last relaxed with four k-points in place of one, which by itself changed their energies by up to 0.10 eV. HSE06 wasn't run in that cell, and its energies at those charges are given the same changes. Any other charge takes the change of the nearest one that was repeated, or of that one's earlier structure where the larger cell chose another.", "As the Fermi level rises through the gap, the defect's charge goes from +2 to 0. (+2/0) lies 0.23 eV above the valence-band top and 0.81 eV below the conduction-band bottom. It takes more than one electron at once (negative U), and there the charge +1 lies 0.43 eV higher. No negative state was found to be stable in the gap.", "Counting from the valence-band top, the study from r²SCAN+rVV10's energies, in the same gap, has (+2/0) at 0.19 eV.", "At a charge of 0, it has 4 As at 2.86 Å and 6 In at 3.04 to 3.07 Å. At a charge of +2, it has 3 In at 2.82 to 3.16 Å and 3 As at 2.89 to 3.43 Å, and one As atom has moved 1.4 Å away from it, and two As have formed a bond of 2.53 Å.", "The defect's own relaxation in HSE06 gained 0.01 eV at +4, 0.14 eV at +3, 0.01 eV at +2, 0.01 eV at +1 and 0.00 eV at 0.", "The following capture's numbers are only for information, and aren't settled, since one of its two states isn't counted as stable. At a charge of +1 the defect can capture a hole from the valence-band top, which frees 0.66 eV. The atoms then move, by 8.0 amu^½ Å in mass-weighted distance, and give 0.82 eV to phonons, which is more than that, so it gives off no light. Of that relaxation, 0.09 eV is the correction for the cell's size, mostly for the ions' polarisation beyond it. The motion and its forces are only those within the cell. By the forces that set off that motion, the phonons' mean energy is 12 meV, and so the Huang–Rhys factor is 69. The two states' parabolas cross 0.01 eV up, which is the classical barrier to capture without light. Any error in HSE06's gap passes into these energies. This capture is at the level (+2/+1), 0.66 eV above the valence-band top and 0.37 eV below the conduction-band bottom. That isn't among the levels above, since the state at a charge of +1 misses being stable by 0.43 eV where it comes nearest. In that state, with one unpaired electron and 62% of the atoms' spin on one As, it has 5 In at 2.78 to 3.38 Å and 4 As at 2.84 to 3.35 Å, and one In atom has moved 1.0 Å away from it."], "on DD-RSH-CAM": ["Our DFT code then relaxed the perfect cell and five of the defect's structures in DD-RSH-CAM, on the same lattice but without dispersion forces. The perfect cell's atoms hardly moved. The valence-band top and the gap of 1.15 eV are DD-RSH-CAM's by our DFT code for the crystal's own cell, whose atoms were relaxed likewise, but on a k-mesh and with its symmetry kept. That hardly changed the gap. DD-RSH-CAM's share of exact exchange falls from 100% at short range to 9% at long range, which is the inverse of the crystal's electronic permittivity, and is half way between at 0.4 Å.", "At each structure's end our DFT code searched for a lower electronic state, with the net spin free. The atoms were held in that search, so it can miss a state that is lower only once they have moved. For the states that count it found none more than 0.03 eV lower.", "With r²SCAN+rVV10, VASP also relaxed the states that are stable or nearly so in a larger supercell, of 96 atoms whose images lie 14.6 Å apart, and corrected them likewise. That changed their energies by −0.23 eV at +2, −0.05 eV at +1 and −0.04 eV at 0. In that cell they and the perfect crystal were last relaxed with four k-points in place of one, which by itself changed their energies by up to 0.10 eV. DD-RSH-CAM wasn't run in that cell, and its energies at those charges are given the same changes. Any other charge takes the change of the nearest one that was repeated, or of that one's earlier structure where the larger cell chose another.", "As the Fermi level rises through the gap, the defect's charge goes from +2 to 0. (+2/0) lies 0.24 eV above the valence-band top and 0.91 eV below the conduction-band bottom. It takes more than one electron at once (negative U), and there the charge +1 lies 0.48 eV higher. No negative state was found to be stable in the gap.", "Counting from the valence-band top, the study from r²SCAN+rVV10's energies, in HSE06's gap of 1.0 eV, has (+2/0) at 0.19 eV. That puts (+2/0) 0.85 eV below HSE06's conduction-band bottom.", "At a charge of 0, it has 4 As at 2.86 Å and 6 In at 3.03 to 3.06 Å. At a charge of +2, it has 3 In at 2.81 to 3.16 Å and 2 As at 2.89 to 3.14 Å, and one As atom has moved 1.4 Å away from it, and two As have formed a bond of 2.52 Å.", "The defect's own relaxation in DD-RSH-CAM gained 0.01 eV at +4, 0.06 eV at +3, 0.01 eV at +2, 0.01 eV at +1 and 0.00 eV at 0.", "The following capture's numbers are only for information, and aren't settled, since one of its two states isn't counted as stable. At a charge of +1 the defect can capture a hole from the valence-band top, which frees 0.72 eV. The atoms then move, by 8.2 amu^½ Å in mass-weighted distance, and give 0.81 eV to phonons, which is more than that, so it gives off no light. Of that relaxation, 0.09 eV is the correction for the cell's size, mostly for the ions' polarisation beyond it. The motion and its forces are only those within the cell. By the forces that set off that motion, the phonons' mean energy is 12 meV, and so the Huang–Rhys factor is 70. The two states' parabolas cross 0.00 eV up, which is the classical barrier to capture without light. Any error in DD-RSH-CAM's gap passes into these energies. This capture is at the level (+2/+1), 0.72 eV above the valence-band top and 0.44 eV below the conduction-band bottom. That isn't among the levels above, since the state at a charge of +1 misses being stable by 0.48 eV where it comes nearest. In that state, with one unpaired electron and 62% of the atoms' spin on one As, it has 5 In at 2.78 to 3.38 Å and 4 As at 2.85 to 3.35 Å, and one In atom has moved 1.0 Å away from it."]}, "run_times": ["HSE06 single point, with a search for lower states, in our DFT code, 2 runs (48 to 49 atoms): 75 to 197 s each on 8 vCPUs (AMD EPYC).", "HSE06 relaxation, with a search for lower states, in our DFT code, 8 runs (48 to 49 atoms): 168 to 549 s each on 8 vCPUs (AMD EPYC, Intel Xeon).", "HSE06 band edges of the host in our DFT code, 2 runs (8 atoms): 11 to 29 s each on 16 vCPUs (AMD EPYC, Intel Xeon).", "HSE06 relaxation of the host's own cell in our DFT code (8 atoms): 22 s on 8 vCPUs (Intel Xeon).", "DD-RSH-CAM single point, with a search for lower states, in our DFT code, 2 runs (48 to 49 atoms): 212 to 288 s each on 8 vCPUs (Intel Xeon).", "DD-RSH-CAM relaxation, with a search for lower states, in our DFT code, 7 runs (48 to 49 atoms): 231 to 1,624 s each on 8 vCPUs (AMD EPYC, Intel Xeon).", "DD-RSH-CAM band edges of the host in our DFT code, 2 runs (8 atoms): 16 to 19 s each on 16 vCPUs (AMD EPYC, Intel Xeon).", "DD-RSH-CAM relaxation of the host's own cell in our DFT code (8 atoms): 57 s on 8 vCPUs (Intel Xeon).", "HSE06 single point of a reference in our DFT code (1 atoms): 5 s on 8 vCPUs (AMD EPYC).", "r²SCAN+rVV10 single point, with a search for lower states, in our DFT code, 3 runs (48 to 49 atoms): 31 to 51 s each on 8 vCPUs (AMD EPYC).", "r²SCAN+rVV10 single point of a reference in our DFT code (1 atoms): 11 s on 8 vCPUs (Intel Xeon).", "G₀W₀ of the host in our DFT code (8 atoms): 101 s on 16 vCPUs (Intel Xeon).", "G₀W₀ of a doped supercell in our DFT code, 2 runs (49 atoms): 154 to 200 s each on 16 vCPUs (AMD EPYC, Intel Xeon)."]}